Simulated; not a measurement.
{"formula": "Mg3CdO4", "space_group": "Pmn2_1", "property": "surface energy and band edges", "of": {"face": "(1 0 0)", "terminations": ["O, with 2 Mg at 0.13 Å beneath it as cut", "MgCdO2, with O at 1.55 Å beneath it as cut"]}, "method": {"name": "r²SCAN on a slab, with HSE06 for the band edges that are marked so", "program": "dft", "known_error": "In our tests on ten faces, ionisation energies were on average 0.4 eV off in HSE06 and 0.8 in r²SCAN, and up to 1.1 and 1.7 too low (MgO), and seven faces' affinities 0.3 and 0.4 eV off on average, and up to 0.9 and 1.2; the surface energy is untested."}, "notes": ["The band edges are the crystal's own, and leave out the face's states in the gap, which either side may hold.", "The cut breaks 9.8 Mg–O (1.96 to 2.00 Å) and 3.3 Cd–O (2.18 Å) bonds per nm², for the two new faces together.", "The slab's two sides differ, so its energy and stress are their means, and any pair of numbers is in the order of the terminations.", "The slab is bare and stoichiometric. A learned potential (PET-OMat) chose its cut and starting positions, from which r²SCAN relaxed it, with its middle held. A reconstruction may have been missed.", "The remaining notes are on the crystal's structure and ground state.", "The gap in r²SCAN is typically 20 to 30% too narrow, by our tests."], "caution": "The crystal's structure or ground state is in some doubt; see the notes after the results.", "structure": {"cell": {"a": 6.705, "b": 5.798, "c": 5.269}, "sites": [["Mg", "2a", 0, 0.1748, 0], ["Mg", "4b", 0.2488, 0.6642, 0.0006], ["Cd", "2a", 0, 0.8355, 0.5057], ["O", "2a", 0, 0.1978, 0.6256], ["O", "2a", 0, 0.8402, 0.0797], ["O", "4b", 0.2311, 0.3457, 0.127]], "relaxed_in": "r²SCAN", "starting_structure": "a calculated one from the Alexandria database", "slab": {"atoms": 48, "thickness_A": 20.1, "surface_cell": {"a": 5.27, "b": 5.8, "gamma": 90.0}}}, "values": {"mean_surface_energy_J_per_m2": 1.37, "ionisation_energy_eV": [6.22, 5.99], "electron_affinity_eV": [3.45, 3.22], "ionisation_energy_hse06_eV": [6.9, 6.6], "electron_affinity_hse06_eV": [3.18, 2.88], "filled_surface_states_above_valence_top_eV": 0.35, "mean_tensile_surface_stress_averaged_over_directions_N_per_m": -0.2, "outer_atoms_move_out_from_slab_middle_A": [{"O": 0.01}, {"Mg": -0.14, "Cd": -0.11, "O": -0.07}]}, "ground_state": {"method": "r²SCAN", "program": "dft", "energy_above_hull_meV_per_atom": 106, "magnetic_order": "none"}, "notes_on_the_results": {"notes": ["The remaining notes are on the crystal's structure and ground state.", "Another structure of this formula, one built by analogy with a form of Ca₃CdO₄, in space group Cmmm, lies 29 meV per atom below the crystal."]}, "run_times": {"this_property": ["The learned potential PET-OMat, first guess at the structure, which DFT may not use (16 atoms): 9 s on 4 vCPUs (Intel Xeon).", "The learned potential PET-OMat, screening and relaxations of candidate slabs, 3 runs (at most 128 atoms): from 80 s (1 face) to 4.7 min (13 faces) on 16 vCPUs, summing to 8.1 min.", "r²SCAN relaxation in a fixed cell, 6 runs (cell with vacuum, 4 steps): from 12 s (32 atoms, 12 k-points) to 32 s (80 atoms, 8 k-points) on 16 vCPUs (AMD EPYC), summing to 2.0 min.", "r²SCAN single point, 8 runs: from 8 s (16 atoms, 60 k-points) to 61 s (48 atoms, 12 k-points, cell with vacuum) on 4 vCPUs (AMD EPYC), summing to 3.2 min.", "r²SCAN single point, 5 runs (cell with vacuum): from 12 s (32 atoms, 16 k-points) to 27 s (80 atoms, 12 k-points) on 16 vCPUs (AMD EPYC), summing to 99 s.", "r²SCAN single point with band energies, 3 runs (cell with vacuum): from 39 s (48 atoms, 12 k-points, bands at 22 k-points) to 72 s (48 atoms, 16 k-points, bands at 38 k-points) on 16 vCPUs (AMD EPYC), summing to 2.8 min.", "r²SCAN single point with band energies, 2 runs (16 atoms, bands at 1 k-point): 8 s (36 k-points) and 12 s (54 k-points) on 4 vCPUs (AMD EPYC).", "HSE06 single point with band energies (16 atoms, 54 k-points, bands at 2 k-points): 26 s on 16 vCPUs (AMD EPYC).", "HSE06 single point, 3 runs (cell with vacuum): from 34 s (32 atoms, 9 k-points) to 80 s (48 atoms, 6 k-points) on 16 vCPUs (AMD EPYC), summing to 2.5 min.", "Together these used 4.9 vCPU-hours.", "These runs were for 3 cuts of its faces together."]}}